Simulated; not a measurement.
{"formula": "AgV2Br6", "space_group": "P-31m", "property": "plasma frequency and Fermi velocity", "method": {"name": "r²SCAN+U+rVV10 (U = 1 eV on V)", "program": "The DFT code and BoltzTraP2 26.3.1", "known_error": "In our tests on 28 metals, its plasma frequencies missed the measured ones by 13% in the median and were mostly too high, most of all in the magnets Fe and FeSn, at 1.7 and 2.6 times the measured."}, "notes": ["BoltzTraP2 interpolated the bands from 687 irreducible k-points. The sums over the Fermi surface are at 300 K, without spin–orbit coupling, averaged over magnetic domains. The plasma frequency is Drude's, unscreened. All electrons are taken to have one mean free path λ, which isn't calculated. Correlations that make electrons heavier are left out.", "These figures depend on the U, and this method can leave a real Mott insulator metallic.", "These are the figures of the magnetic order that is given, and can change much with that order.", "The remaining notes are on the crystal's structure and ground state.", "r²SCAN+U+rVV10 can choose the wrong magnetic order, or give one to a crystal that really has none."], "caution": "The crystal's structure or ground state is in some doubt; see the notes after the results.", "values": {"plasma_frequency_eV": 0.55, "rms_fermi_velocity_1e5_m_per_s": 0.88, "resistivity_times_mean_free_path_1e-16_ohm_m2": 162, "lowest_plasma_frequency_eV": 0.35, "highest_plasma_frequency_eV": 0.62, "resistivity_times_mean_free_path_along_best_axis_1e-16_ohm_m2": 129, "resistivity_times_mean_free_path_along_worst_axis_1e-16_ohm_m2": 326, "spin_polarisation_of_current_percent": 100}, "structure": {"cell": {"a": 6.578, "c": 6.186}, "sites": [["Ag", "1a", 0, 0, 0], ["V", "2d", "1/3", "2/3", 0.5], ["Br", "6k", 0.3563, 0, 0.2612]], "relaxed_in": "r²SCAN+U+rVV10 (U = 1 eV on V)", "starting_structure": "a calculated one from the Alexandria database"}, "ground_state": {"method": "r²SCAN+U+rVV10", "program": "dft", "energy_above_hull_meV_per_atom": 27, "magnetic_order": "ferromagnetic"}, "notes_on_the_results": {"notes": ["The plasma frequency is 0.62 eV in the ab plane and 0.35 along c, with a root mean square of 0.55.", "The resistivity times λ is 129 × 10⁻¹⁶ Ω m² in the ab plane and 326 along c, with a harmonic mean of 162.", "The mean plasma frequency is 0.55 eV for the majority spin and 0.00 eV for the minority spin, which add in squares. In these sums the two spins have 0.38 and 0.00 states per eV and atom. With one relaxation time, the current's spin polarisation is 100%, in favour of the majority spin.", "The remaining notes are on the crystal's structure and ground state.", "In its magnetic order, a distortion strains the crystal by up to 0.4% and shifts atoms by up to 0.02 Å, which is averaged out in the structure that is given.", "The crystal comes out as a metal with its U, which suits insulators: a U favours moments, and an order of charges or orbitals that would open a gap can be missed."]}, "run_times": {"this_property": ["r²SCAN+U+rVV10 single point with band energies, 5 runs (9 atoms, 480 k-points, spin-polarised): from 38 s (bands at 251 k-points) to 4.4 min (bands at 320 k-points) on 16 vCPUs (Intel Xeon), summing to 7.5 min.", "BoltzTraP2, band interpolation and Boltzmann transport, 3 runs (9 atoms, 4 bands): from 3 s (103 irreducible k-points) to 4 s (687 irreducible k-points) on 4 vCPUs (AMD EPYC), summing to 10 s.", "Together these used 2.0 vCPU-hours."]}}